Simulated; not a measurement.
{"formula": "PdAu3F9", "space_group": "Cc", "property": "band gap", "method": {"name": "HSE06, without phonons or spin–orbit coupling, but for the values that name the coupling", "program": "dft", "known_error": "We have no test on such crystals, and in our tests on nine compounds of Pd, Pt or Ir without moments, none an oxide, fluoride or chloride, HSE06 missed the measured gap by 0.3 eV on average, either way."}, "notes": ["HSE06's band edges were sought on its k-mesh, at points where the ground state's bands lie at or near their edges, and where its own levels pointed to a narrower gap. So a place that symmetry doesn't fix is usually taken from those bands, and is only rough.", "The change that spin–orbit coupling makes to the gap is from HSE06 made self-consistent with it.", "Coordinates of k are in the reciprocal axes of the conventional cell."], "caution": "The crystal's structure or ground state is in some doubt; see the notes after the results.", "structure": {"cell": {"a": 14.232, "b": 7.771, "c": 9.27, "beta": 127.73}, "sites": [["Pd", "4a", 0, 0.1563, 0], ["Au", "4a", -0.0087, 0.3827, 0.6429], ["Au", "4a", 0.2341, 0.1292, 0.6316], ["Au", "4a", 0.3096, 0.4312, 0.6626], ["F", "4a", 0.0542, 0.1217, 0.2419], ["F", "4a", 0.0261, 0.4048, 0.0409], ["F", "4a", 0.1432, 0.2342, 0.709], ["F", "4a", 0.1634, 0.1231, 0.0832], ["F", "4a", 0.1663, 0.4694, 0.4197], ["F", "4a", 0.3417, 0.316, 0.414], ["F", "4a", 0.3381, 0.023, 0.5801], ["F", "4a", 0.4543, 0.4033, 0.9245], ["F", "4a", 0.4337, 0.3171, 0.2375]], "relaxed_in": "r²SCAN", "starting_structure": "a calculated one from the Alexandria database"}, "values": {"band_gap_eV": 0.28, "gap_type": "indirect", "valence_top_at": "zone-boundary point k = (1, 0, 0)", "conduction_bottom_at": "Γ", "least_direct_gap_eV": 0.62, "least_direct_gap_at": "near k = (0.47, 0.07, −0.19)", "band_gap_with_spin_orbit_eV": 0.24, "least_direct_gap_with_spin_orbit_eV": 0.56}, "ground_state": {"method": "r²SCAN", "program": "dft", "energy_above_hull_meV_per_atom": 125, "band_gap_eV": 0.0, "band_gap_with_spin_orbit_eV": 0.0, "magnetic_order": "none"}, "notes_on_the_results": {"notes": ["The remaining notes are on the crystal's structure and ground state.", "The crystal's relaxation moved far from the starting structure.", "The ground state's bands, in r²SCAN, touch or overlap only slightly, and that functional can close a real gap."]}, "run_times": {"this_property": ["HSE06 single point with band energies, 12 runs (26 atoms): from 58 s (16 k-points, bands at 4 k-points) to 3.4 min (45 k-points, bands at 14 k-points) on 16 vCPUs, summing to 24 min.", "HSE06 single point, 3 runs (26 atoms): from 52 s (3×3×3 k-mesh) to 63 s (45 k-points) on 16 vCPUs, summing to 2.9 min.", "HSE06+SOC single point with band energies, 2 runs (26 atoms, 3×3×3 k-mesh): 13 min (bands at 2 k-points) and 23 min (bands at 14 k-points) on 16 vCPUs (AMD EPYC).", "Together these used 17 vCPU-hours."]}}